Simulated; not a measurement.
{"series": "interstitial H beside site 222 in a stack of amorphous HfO₂ on amorphous SiO₂, and in stacks of the same bonding, by the share of Zr among Hf and Zr", "what_changes": "the share of Zr among Hf and Zr", "about": "These values are gathered from the members' own records, and the series may have further members that aren't given here. A pair of members is compared in the methods that have both. The methods disagree on it if two put it in opposite orders, each by more than any stated margin, and it's otherwise too close to tell if one is within that margin. Signs are counted likewise. A percentage is null where the mean size is within the margin. Agreement between methods doesn't show that they're right.", "quantities": [{"quantity": "the formation energy of charge −1, in eV, with atoms exchanged with their elements and the Fermi level at the valence edge that each member names", "methods_and_checks": ["Plane-wave PAW DFT, with waves that fade out about a cutoff of 510 eV and end at 561, the one k-point (¼, ¼, ¼) and 0.01 eV of Gaussian smearing. The meta-GGA r²SCAN and the screened hybrid HSE06 each relaxed all the atoms, at a fixed lattice. Each cell is a periodic stack of 200 to 350 atoms or so, and a charge's images are corrected for in a model of layered dielectrics. Each charge has the lowest form that a search found near that site with the charge kept at the defect. Where a level lies outside the stack's gap, one of its charges is only metastable, and may lie several eV over a form that gives its carrier to the bands. A layer's band edges are calculated apart, in the same functional on a k-mesh, and lined up by the potential at its inner atoms. They are the bulk material's, and lack a thin layer's confinement, though a monolayer's are those of the lone sheet. A crystal's have r²SCAN's shift from spin–orbit coupling, which nothing else has, and a glass's lie in the tails of its bands. Against 10 measured levels of dangling bonds at Si and SiC under SiO₂, HSE06 was 0.58 eV off on average (28% of the gap). That failed our check, as it did no better between like cases than predicting no change. On Si its +1/0 levels were on average 0.31 eV too low (28%), and its 0/−1 levels 0.13 eV too high (12%). On SiC those of a C adatom over a second-layer C, which may not be the measured centre, were 2.01 eV too high (62%). Against 46 measured levels of main-group defects in bulk crystals, placed in the middle of such stacks' channels, HSE06 gave a value for 43, and was 0.13 eV off on average (7% of the gap). That missed our marks, but beat predicting no change between like cases. Against 24 measured levels of transition metals placed likewise, HSE06 was 0.18 eV off on average (13% of the gap). That passed our check. Against 9 measured levels in insulators, which are less surely assigned, HSE06 gave a value for 7, and was 0.54 eV off on average (8% of the insulator's calculated gap), mostly too low. That missed our marks, but beat predicting no change between like cases. Against 36 measured valence offsets at insulators, HSE06 was 0.73 eV off on average (36% of their size), mostly too low. That missed our marks, but beat predicting no change between like cases. HSE06's isotropic hyperfine couplings were a median of 22% from 9 measured ones. That missed our marks, but beat predicting no change between like cases."], "members": [{"member": "0%: interstitial H, 0.5 Å into the amorphous SiO₂ from interface 1, amorphous HfO₂ under amorphous SiO₂ (started beside O222), from the valence edge of amorphous HfO₂", "note": "In HSE06's charge −1 the stack has rebonded well beyond the defect, and an atom over 5 Å away has moved by over 1 Å. Its energy and levels include that rearrangement. In HSE06's charge 0 the H is no atom or hydride, but still a proton on an anion, and each electron beyond charge +1 lies on the stack's own atoms beside it. In a cell of twice the area, charge 0 relaxed to other bonds, which is part of its change there. In HSE06's charge −1 the atoms that have moved or rebonded reach nearly or right across the cell, so that form may need its own periodic images. ", "HSE06": 4.33, "HISS": 4.9, "r²SCAN": 3.49}, {"member": "50%: interstitial H, 0.5 Å into the amorphous SiO₂ from interface 1, amorphous Hf₀.₅Zr₀.₅O₂ under amorphous SiO₂ (started beside O222), from the valence edge of amorphous Hf₀.₅Zr₀.₅O₂", "note": "In charge +1 the atoms ended in different forms in HSE06 and r²SCAN, so part of their difference is one of structure. In HSE06's charge −1 the stack has rebonded well beyond the defect, and an atom over 5 Å away has moved by over 1 Å. Its energy and levels include that rearrangement. In HSE06's charge −1 the atoms that have moved or rebonded reach nearly or right across the cell, so that form may need its own periodic images. ", "HSE06": 4.17, "HISS": 4.72, "r²SCAN": 3.36}, {"member": "100%: interstitial H, 0.4 Å into the amorphous SiO₂ from interface 1, amorphous ZrO₂ under amorphous SiO₂ (started beside O222), from the valence edge of amorphous ZrO₂", "note": "In HSE06's charge −1 the stack has rebonded well beyond the defect, and an atom over 5 Å away has moved by over 1 Å. Its energy and levels include that rearrangement. In HSE06's charge 0 the H is no atom or hydride, but still a proton on an anion, and each electron beyond charge +1 lies on the stack's own atoms beside it. In a cell of twice the area, charge 0 relaxed to other bonds, which is part of its change there. In HSE06's charge −1 the atoms that have moved or rebonded reach nearly or right across the cell, so that form may need its own periodic images. ", "HSE06": 4.19, "HISS": 4.73, "r²SCAN": 3.29}], "agreement": {"margin": 0.05, "all methods": {"on_each_member's_sign": {"agree": 3, "disagree": 0}, "on_each_pair's_order": {"agree": 2, "disagree": 0, "too_close_to_tell": 1}}, "HISS against HSE06": {"on_each_member's_sign": {"agree": 3, "disagree": 0}, "on_each_pair's_order": {"agree": 2, "disagree": 0, "too_close_to_tell": 1}, "mean_difference": 0.553, "mean_absolute_difference_as_percent_of_the_mean_size": 13.1, "mean_absolute_difference_in_changes_between_members_as_percent_of_their_mean_size": 18.8}, "r²SCAN against HSE06": {"on_each_member's_sign": {"agree": 3, "disagree": 0}, "on_each_pair's_order": {"agree": 2, "disagree": 0, "too_close_to_tell": 1}, "mean_difference": -0.85, "mean_absolute_difference_as_percent_of_the_mean_size": 20.1, "mean_absolute_difference_in_changes_between_members_as_percent_of_their_mean_size": 56.3}}}, {"quantity": "the formation energy of charge 0, in eV, with atoms exchanged with their elements", "methods_and_checks": ["Plane-wave PAW DFT, with waves that fade out about a cutoff of 510 eV and end at 561, the one k-point (¼, ¼, ¼) and 0.01 eV of Gaussian smearing. The meta-GGA r²SCAN and the screened hybrid HSE06 each relaxed all the atoms, at a fixed lattice. Each cell is a periodic stack of 200 to 350 atoms or so, and a charge's images are corrected for in a model of layered dielectrics. Each charge has the lowest form that a search found near that site with the charge kept at the defect. Where a level lies outside the stack's gap, one of its charges is only metastable, and may lie several eV over a form that gives its carrier to the bands. A layer's band edges are calculated apart, in the same functional on a k-mesh, and lined up by the potential at its inner atoms. They are the bulk material's, and lack a thin layer's confinement, though a monolayer's are those of the lone sheet. A crystal's have r²SCAN's shift from spin–orbit coupling, which nothing else has, and a glass's lie in the tails of its bands. Against 10 measured levels of dangling bonds at Si and SiC under SiO₂, HSE06 was 0.58 eV off on average (28% of the gap). That failed our check, as it did no better between like cases than predicting no change. On Si its +1/0 levels were on average 0.31 eV too low (28%), and its 0/−1 levels 0.13 eV too high (12%). On SiC those of a C adatom over a second-layer C, which may not be the measured centre, were 2.01 eV too high (62%). Against 46 measured levels of main-group defects in bulk crystals, placed in the middle of such stacks' channels, HSE06 gave a value for 43, and was 0.13 eV off on average (7% of the gap). That missed our marks, but beat predicting no change between like cases. Against 24 measured levels of transition metals placed likewise, HSE06 was 0.18 eV off on average (13% of the gap). That passed our check. Against 9 measured levels in insulators, which are less surely assigned, HSE06 gave a value for 7, and was 0.54 eV off on average (8% of the insulator's calculated gap), mostly too low. That missed our marks, but beat predicting no change between like cases. Against 36 measured valence offsets at insulators, HSE06 was 0.73 eV off on average (36% of their size), mostly too low. That missed our marks, but beat predicting no change between like cases. HSE06's isotropic hyperfine couplings were a median of 22% from 9 measured ones. That missed our marks, but beat predicting no change between like cases."], "members": [{"member": "0%: interstitial H, 0.8 Å into the amorphous SiO₂ from interface 1, amorphous HfO₂ under amorphous SiO₂ (started beside O222), from the valence edge of amorphous HfO₂", "note": "In HSE06's charge −1 the stack has rebonded well beyond the defect, and an atom over 5 Å away has moved by over 1 Å. Its energy and levels include that rearrangement. In HSE06's charge 0 the H is no atom or hydride, but still a proton on an anion, and each electron beyond charge +1 lies on the stack's own atoms beside it. In a cell of twice the area, charge 0 relaxed to other bonds, which is part of its change there. In HSE06's charge −1 the atoms that have moved or rebonded reach nearly or right across the cell, so that form may need its own periodic images. ", "HSE06": 1.88, "HISS": 1.99, "r²SCAN": 1.9}, {"member": "50%: interstitial H, 0.1 Å into the amorphous Hf₀.₅Zr₀.₅O₂ from interface 1, amorphous Hf₀.₅Zr₀.₅O₂ under amorphous SiO₂ (started beside O222), from the valence edge of amorphous Hf₀.₅Zr₀.₅O₂", "note": "In charge +1 the atoms ended in different forms in HSE06 and r²SCAN, so part of their difference is one of structure. In HSE06's charge −1 the stack has rebonded well beyond the defect, and an atom over 5 Å away has moved by over 1 Å. Its energy and levels include that rearrangement. In HSE06's charge −1 the atoms that have moved or rebonded reach nearly or right across the cell, so that form may need its own periodic images. ", "HSE06": 2.39, "HISS": 2.37, "r²SCAN": 2.28}, {"member": "100%: interstitial H, 0.8 Å into the amorphous SiO₂ from interface 1, amorphous ZrO₂ under amorphous SiO₂ (started beside O222), from the valence edge of amorphous ZrO₂", "note": "In HSE06's charge −1 the stack has rebonded well beyond the defect, and an atom over 5 Å away has moved by over 1 Å. Its energy and levels include that rearrangement. In HSE06's charge 0 the H is no atom or hydride, but still a proton on an anion, and each electron beyond charge +1 lies on the stack's own atoms beside it. In a cell of twice the area, charge 0 relaxed to other bonds, which is part of its change there. In HSE06's charge −1 the atoms that have moved or rebonded reach nearly or right across the cell, so that form may need its own periodic images. ", "HSE06": 1.53, "HISS": 1.62, "r²SCAN": 1.36}], "agreement": {"margin": 0.05, "all methods": {"on_each_member's_sign": {"agree": 3, "disagree": 0}, "on_each_pair's_order": {"agree": 3, "disagree": 0}}, "HISS against HSE06": {"on_each_member's_sign": {"agree": 3, "disagree": 0}, "on_each_pair's_order": {"agree": 3, "disagree": 0}, "mean_difference": 0.06, "mean_absolute_difference_as_percent_of_the_mean_size": 3.8, "mean_absolute_difference_in_changes_between_members_as_percent_of_their_mean_size": 15.1}, "r²SCAN against HSE06": {"on_each_member's_sign": {"agree": 3, "disagree": 0}, "on_each_pair's_order": {"agree": 3, "disagree": 0}, "mean_difference": -0.0867, "mean_absolute_difference_as_percent_of_the_mean_size": 5.2, "mean_absolute_difference_in_changes_between_members_as_percent_of_their_mean_size": 22.1}}}, {"quantity": "the formation energy of charge +1, in eV, with atoms exchanged with their elements and the Fermi level at the valence edge that each member names", "methods_and_checks": ["Plane-wave PAW DFT, with waves that fade out about a cutoff of 510 eV and end at 561, the one k-point (¼, ¼, ¼) and 0.01 eV of Gaussian smearing. The meta-GGA r²SCAN and the screened hybrid HSE06 each relaxed all the atoms, at a fixed lattice. Each cell is a periodic stack of 200 to 350 atoms or so, and a charge's images are corrected for in a model of layered dielectrics. Each charge has the lowest form that a search found near that site with the charge kept at the defect. Where a level lies outside the stack's gap, one of its charges is only metastable, and may lie several eV over a form that gives its carrier to the bands. A layer's band edges are calculated apart, in the same functional on a k-mesh, and lined up by the potential at its inner atoms. They are the bulk material's, and lack a thin layer's confinement, though a monolayer's are those of the lone sheet. A crystal's have r²SCAN's shift from spin–orbit coupling, which nothing else has, and a glass's lie in the tails of its bands. Against 10 measured levels of dangling bonds at Si and SiC under SiO₂, HSE06 was 0.58 eV off on average (28% of the gap). That failed our check, as it did no better between like cases than predicting no change. On Si its +1/0 levels were on average 0.31 eV too low (28%), and its 0/−1 levels 0.13 eV too high (12%). On SiC those of a C adatom over a second-layer C, which may not be the measured centre, were 2.01 eV too high (62%). Against 46 measured levels of main-group defects in bulk crystals, placed in the middle of such stacks' channels, HSE06 gave a value for 43, and was 0.13 eV off on average (7% of the gap). That missed our marks, but beat predicting no change between like cases. Against 24 measured levels of transition metals placed likewise, HSE06 was 0.18 eV off on average (13% of the gap). That passed our check. Against 9 measured levels in insulators, which are less surely assigned, HSE06 gave a value for 7, and was 0.54 eV off on average (8% of the insulator's calculated gap), mostly too low. That missed our marks, but beat predicting no change between like cases. Against 36 measured valence offsets at insulators, HSE06 was 0.73 eV off on average (36% of their size), mostly too low. That missed our marks, but beat predicting no change between like cases. HSE06's isotropic hyperfine couplings were a median of 22% from 9 measured ones. That missed our marks, but beat predicting no change between like cases."], "members": [{"member": "0%: interstitial H, 1.7 Å into the amorphous SiO₂ from interface 1, amorphous HfO₂ under amorphous SiO₂ (started beside O222), from the valence edge of amorphous HfO₂", "note": "In HSE06's charge −1 the stack has rebonded well beyond the defect, and an atom over 5 Å away has moved by over 1 Å. Its energy and levels include that rearrangement. In HSE06's charge 0 the H is no atom or hydride, but still a proton on an anion, and each electron beyond charge +1 lies on the stack's own atoms beside it. In a cell of twice the area, charge 0 relaxed to other bonds, which is part of its change there. In HSE06's charge −1 the atoms that have moved or rebonded reach nearly or right across the cell, so that form may need its own periodic images. ", "HSE06": -3.03, "HISS": -3.65, "r²SCAN": -2.18}, {"member": "50%: interstitial H, 1.7 Å into the amorphous SiO₂ from interface 1, amorphous Hf₀.₅Zr₀.₅O₂ under amorphous SiO₂ (started beside O222), from the valence edge of amorphous Hf₀.₅Zr₀.₅O₂", "note": "In charge +1 the atoms ended in different forms in HSE06 and r²SCAN, so part of their difference is one of structure. In HSE06's charge −1 the stack has rebonded well beyond the defect, and an atom over 5 Å away has moved by over 1 Å. Its energy and levels include that rearrangement. In HSE06's charge −1 the atoms that have moved or rebonded reach nearly or right across the cell, so that form may need its own periodic images. ", "HSE06": -3.06, "HISS": -3.68, "r²SCAN": -2.25}, {"member": "100%: interstitial H, 0.9 Å into the amorphous ZrO₂ from interface 1, amorphous ZrO₂ under amorphous SiO₂ (started beside O222), from the valence edge of amorphous ZrO₂", "note": "In HSE06's charge −1 the stack has rebonded well beyond the defect, and an atom over 5 Å away has moved by over 1 Å. Its energy and levels include that rearrangement. In HSE06's charge 0 the H is no atom or hydride, but still a proton on an anion, and each electron beyond charge +1 lies on the stack's own atoms beside it. In a cell of twice the area, charge 0 relaxed to other bonds, which is part of its change there. In HSE06's charge −1 the atoms that have moved or rebonded reach nearly or right across the cell, so that form may need its own periodic images. ", "HSE06": -3.12, "HISS": -3.7, "r²SCAN": -2.37}], "agreement": {"margin": 0.05, "all methods": {"on_each_member's_sign": {"agree": 3, "disagree": 0}, "on_each_pair's_order": {"agree": 0, "disagree": 0, "too_close_to_tell": 3}}, "HISS against HSE06": {"on_each_member's_sign": {"agree": 3, "disagree": 0}, "on_each_pair's_order": {"agree": 0, "disagree": 0, "too_close_to_tell": 3}, "mean_difference": -0.607, "mean_absolute_difference_as_percent_of_the_mean_size": 19.8, "mean_absolute_difference_in_changes_between_members_as_percent_of_their_mean_size": 44.4}, "r²SCAN against HSE06": {"on_each_member's_sign": {"agree": 3, "disagree": 0}, "on_each_pair's_order": {"agree": 2, "disagree": 0, "too_close_to_tell": 1}, "mean_difference": 0.803, "mean_absolute_difference_as_percent_of_the_mean_size": 26.2, "mean_absolute_difference_in_changes_between_members_as_percent_of_their_mean_size": 111.1}}}, {"quantity": "the level +1/0, in eV over the valence edge that each member names", "methods_and_checks": ["Plane-wave PAW DFT, with waves that fade out about a cutoff of 510 eV and end at 561, the one k-point (¼, ¼, ¼) and 0.01 eV of Gaussian smearing. The meta-GGA r²SCAN and the screened hybrid HSE06 each relaxed all the atoms, at a fixed lattice. Each cell is a periodic stack of 200 to 350 atoms or so, and a charge's images are corrected for in a model of layered dielectrics. Each charge has the lowest form that a search found near that site with the charge kept at the defect. Where a level lies outside the stack's gap, one of its charges is only metastable, and may lie several eV over a form that gives its carrier to the bands. A layer's band edges are calculated apart, in the same functional on a k-mesh, and lined up by the potential at its inner atoms. They are the bulk material's, and lack a thin layer's confinement, though a monolayer's are those of the lone sheet. A crystal's have r²SCAN's shift from spin–orbit coupling, which nothing else has, and a glass's lie in the tails of its bands. Against 10 measured levels of dangling bonds at Si and SiC under SiO₂, HSE06 was 0.58 eV off on average (28% of the gap). That failed our check, as it did no better between like cases than predicting no change. On Si its +1/0 levels were on average 0.31 eV too low (28%), and its 0/−1 levels 0.13 eV too high (12%). On SiC those of a C adatom over a second-layer C, which may not be the measured centre, were 2.01 eV too high (62%). Against 46 measured levels of main-group defects in bulk crystals, placed in the middle of such stacks' channels, HSE06 gave a value for 43, and was 0.13 eV off on average (7% of the gap). That missed our marks, but beat predicting no change between like cases. Against 24 measured levels of transition metals placed likewise, HSE06 was 0.18 eV off on average (13% of the gap). That passed our check. Against 9 measured levels in insulators, which are less surely assigned, HSE06 gave a value for 7, and was 0.54 eV off on average (8% of the insulator's calculated gap), mostly too low. That missed our marks, but beat predicting no change between like cases. Against 36 measured valence offsets at insulators, HSE06 was 0.73 eV off on average (36% of their size), mostly too low. That missed our marks, but beat predicting no change between like cases. HSE06's isotropic hyperfine couplings were a median of 22% from 9 measured ones. That missed our marks, but beat predicting no change between like cases."], "members": [{"member": "0%: interstitial H, in charge +1, 1.7 Å into the amorphous SiO₂ from interface 1, amorphous HfO₂ under amorphous SiO₂; in charge 0, 0.8 Å into the amorphous SiO₂ from interface 1, amorphous HfO₂ under amorphous SiO₂ (started beside O222), from the valence edge of amorphous HfO₂", "note": "In HSE06 these two charges are never the lowest together. In HSE06's charge −1 the stack has rebonded well beyond the defect, and an atom over 5 Å away has moved by over 1 Å. Its energy and levels include that rearrangement. In HSE06's charge 0 the H is no atom or hydride, but still a proton on an anion, and each electron beyond charge +1 lies on the stack's own atoms beside it. In a cell of twice the area, charge 0 relaxed to other bonds, which is part of its change there. In HSE06's charge −1 the atoms that have moved or rebonded reach nearly or right across the cell, so that form may need its own periodic images. ", "HSE06": 4.91, "HISS": 5.63, "TASK": 4.43, "r²SCAN": 4.09}, {"member": "50%: interstitial H, in charge +1, 1.7 Å into the amorphous SiO₂ from interface 1, amorphous Hf₀.₅Zr₀.₅O₂ under amorphous SiO₂; in charge 0, 0.1 Å into the amorphous Hf₀.₅Zr₀.₅O₂ from interface 1, amorphous Hf₀.₅Zr₀.₅O₂ under amorphous SiO₂ (started beside O222), from the valence edge of amorphous Hf₀.₅Zr₀.₅O₂", "note": "In HSE06 these two charges are never the lowest together. In charge +1 the atoms ended in different forms in HSE06 and r²SCAN, so part of their difference is one of structure. In HSE06's charge −1 the stack has rebonded well beyond the defect, and an atom over 5 Å away has moved by over 1 Å. Its energy and levels include that rearrangement. In HSE06's charge −1 the atoms that have moved or rebonded reach nearly or right across the cell, so that form may need its own periodic images. ", "HSE06": 5.45, "HISS": 6.04, "TASK": 4.92, "r²SCAN": 4.53}, {"member": "100%: interstitial H, in charge +1, 0.9 Å into the amorphous ZrO₂ from interface 1, amorphous ZrO₂ under amorphous SiO₂; in charge 0, 0.8 Å into the amorphous SiO₂ from interface 1, amorphous ZrO₂ under amorphous SiO₂ (started beside O222), from the valence edge of amorphous ZrO₂", "note": "In HSE06 these two charges are never the lowest together. In HSE06's charge −1 the stack has rebonded well beyond the defect, and an atom over 5 Å away has moved by over 1 Å. Its energy and levels include that rearrangement. In HSE06's charge 0 the H is no atom or hydride, but still a proton on an anion, and each electron beyond charge +1 lies on the stack's own atoms beside it. In a cell of twice the area, charge 0 relaxed to other bonds, which is part of its change there. In HSE06's charge −1 the atoms that have moved or rebonded reach nearly or right across the cell, so that form may need its own periodic images. ", "HSE06": 4.66, "HISS": 5.32, "TASK": 4.49, "r²SCAN": 3.73}], "agreement": {"margin": 0.05, "HISS against HSE06": {"on_each_member's_sign": {"agree": 3, "disagree": 0}, "on_each_pair's_order": {"agree": 3, "disagree": 0}, "mean_difference": 0.657, "mean_absolute_difference_as_percent_of_the_mean_size": 13.1, "mean_absolute_difference_in_changes_between_members_as_percent_of_their_mean_size": 16.5}, "TASK against HSE06": {"on_each_member's_sign": {"agree": 3, "disagree": 0}, "on_each_pair's_order": {"agree": 2, "disagree": 1}, "mean_difference": -0.393, "mean_absolute_difference_as_percent_of_the_mean_size": 7.9, "mean_absolute_difference_in_changes_between_members_as_percent_of_their_mean_size": 45.6}, "r²SCAN against HSE06": {"on_each_member's_sign": {"agree": 3, "disagree": 0}, "on_each_pair's_order": {"agree": 3, "disagree": 0}, "mean_difference": -0.89, "mean_absolute_difference_as_percent_of_the_mean_size": 17.8, "mean_absolute_difference_in_changes_between_members_as_percent_of_their_mean_size": 13.9}}}, {"quantity": "the level +1/−1, in eV over the valence edge that each member names", "methods_and_checks": ["Plane-wave PAW DFT, with waves that fade out about a cutoff of 510 eV and end at 561, the one k-point (¼, ¼, ¼) and 0.01 eV of Gaussian smearing. The meta-GGA r²SCAN and the screened hybrid HSE06 each relaxed all the atoms, at a fixed lattice. Each cell is a periodic stack of 200 to 350 atoms or so, and a charge's images are corrected for in a model of layered dielectrics. Each charge has the lowest form that a search found near that site with the charge kept at the defect. Where a level lies outside the stack's gap, one of its charges is only metastable, and may lie several eV over a form that gives its carrier to the bands. A layer's band edges are calculated apart, in the same functional on a k-mesh, and lined up by the potential at its inner atoms. They are the bulk material's, and lack a thin layer's confinement, though a monolayer's are those of the lone sheet. A crystal's have r²SCAN's shift from spin–orbit coupling, which nothing else has, and a glass's lie in the tails of its bands. Against 10 measured levels of dangling bonds at Si and SiC under SiO₂, HSE06 was 0.58 eV off on average (28% of the gap). That failed our check, as it did no better between like cases than predicting no change. On Si its +1/0 levels were on average 0.31 eV too low (28%), and its 0/−1 levels 0.13 eV too high (12%). On SiC those of a C adatom over a second-layer C, which may not be the measured centre, were 2.01 eV too high (62%). Against 46 measured levels of main-group defects in bulk crystals, placed in the middle of such stacks' channels, HSE06 gave a value for 43, and was 0.13 eV off on average (7% of the gap). That missed our marks, but beat predicting no change between like cases. Against 24 measured levels of transition metals placed likewise, HSE06 was 0.18 eV off on average (13% of the gap). That passed our check. Against 9 measured levels in insulators, which are less surely assigned, HSE06 gave a value for 7, and was 0.54 eV off on average (8% of the insulator's calculated gap), mostly too low. That missed our marks, but beat predicting no change between like cases. Against 36 measured valence offsets at insulators, HSE06 was 0.73 eV off on average (36% of their size), mostly too low. That missed our marks, but beat predicting no change between like cases. HSE06's isotropic hyperfine couplings were a median of 22% from 9 measured ones. That missed our marks, but beat predicting no change between like cases."], "members": [{"member": "0%: interstitial H, in charge +1, 1.7 Å into the amorphous SiO₂ from interface 1, amorphous HfO₂ under amorphous SiO₂; in charge −1, 0.5 Å into the amorphous SiO₂ from interface 1, amorphous HfO₂ under amorphous SiO₂ (started beside O222), from the valence edge of amorphous HfO₂", "note": "In HSE06's charge −1 the stack has rebonded well beyond the defect, and an atom over 5 Å away has moved by over 1 Å. Its energy and levels include that rearrangement. In HSE06's charge 0 the H is no atom or hydride, but still a proton on an anion, and each electron beyond charge +1 lies on the stack's own atoms beside it. In a cell of twice the area, charge 0 relaxed to other bonds, which is part of its change there. In HSE06's charge −1 the atoms that have moved or rebonded reach nearly or right across the cell, so that form may need its own periodic images. ", "HSE06": 3.68, "HISS": 4.27, "TASK": 3.09, "r²SCAN": 2.83}, {"member": "50%: interstitial H, in charge +1, 1.7 Å into the amorphous SiO₂ from interface 1, amorphous Hf₀.₅Zr₀.₅O₂ under amorphous SiO₂; in charge −1, 0.5 Å into the amorphous SiO₂ from interface 1, amorphous Hf₀.₅Zr₀.₅O₂ under amorphous SiO₂ (started beside O222), from the valence edge of amorphous Hf₀.₅Zr₀.₅O₂", "note": "In charge +1 the atoms ended in different forms in HSE06 and r²SCAN, so part of their difference is one of structure. In HSE06's charge −1 the stack has rebonded well beyond the defect, and an atom over 5 Å away has moved by over 1 Å. Its energy and levels include that rearrangement. In HSE06's charge −1 the atoms that have moved or rebonded reach nearly or right across the cell, so that form may need its own periodic images. ", "HSE06": 3.61, "HISS": 4.2, "TASK": 3.17, "r²SCAN": 2.8}, {"member": "100%: interstitial H, in charge +1, 0.9 Å into the amorphous ZrO₂ from interface 1, amorphous ZrO₂ under amorphous SiO₂; in charge −1, 0.4 Å into the amorphous SiO₂ from interface 1, amorphous ZrO₂ under amorphous SiO₂ (started beside O222), from the valence edge of amorphous ZrO₂", "note": "In HSE06's charge −1 the stack has rebonded well beyond the defect, and an atom over 5 Å away has moved by over 1 Å. Its energy and levels include that rearrangement. In HSE06's charge 0 the H is no atom or hydride, but still a proton on an anion, and each electron beyond charge +1 lies on the stack's own atoms beside it. In a cell of twice the area, charge 0 relaxed to other bonds, which is part of its change there. In HSE06's charge −1 the atoms that have moved or rebonded reach nearly or right across the cell, so that form may need its own periodic images. ", "HSE06": 3.65, "HISS": 4.22, "TASK": 3.19, "r²SCAN": 2.83}], "agreement": {"margin": 0.05, "HISS against HSE06": {"on_each_member's_sign": {"agree": 3, "disagree": 0}, "on_each_pair's_order": {"agree": 1, "disagree": 0, "too_close_to_tell": 2}, "mean_difference": 0.583, "mean_absolute_difference_as_percent_of_the_mean_size": 16.0, "mean_absolute_difference_in_changes_between_members_as_percent_of_their_mean_size": null}, "TASK against HSE06": {"on_each_member's_sign": {"agree": 3, "disagree": 0}, "on_each_pair's_order": {"agree": 0, "disagree": 1, "too_close_to_tell": 2}, "mean_difference": -0.497, "mean_absolute_difference_as_percent_of_the_mean_size": 13.6, "mean_absolute_difference_in_changes_between_members_as_percent_of_their_mean_size": null}, "r²SCAN against HSE06": {"on_each_member's_sign": {"agree": 3, "disagree": 0}, "on_each_pair's_order": {"agree": 0, "disagree": 0, "too_close_to_tell": 3}, "mean_difference": -0.827, "mean_absolute_difference_as_percent_of_the_mean_size": 22.7, "mean_absolute_difference_in_changes_between_members_as_percent_of_their_mean_size": null}}}, {"quantity": "the level 0/−1, in eV over the valence edge that each member names", "methods_and_checks": ["Plane-wave PAW DFT, with waves that fade out about a cutoff of 510 eV and end at 561, the one k-point (¼, ¼, ¼) and 0.01 eV of Gaussian smearing. The meta-GGA r²SCAN and the screened hybrid HSE06 each relaxed all the atoms, at a fixed lattice. Each cell is a periodic stack of 200 to 350 atoms or so, and a charge's images are corrected for in a model of layered dielectrics. Each charge has the lowest form that a search found near that site with the charge kept at the defect. Where a level lies outside the stack's gap, one of its charges is only metastable, and may lie several eV over a form that gives its carrier to the bands. A layer's band edges are calculated apart, in the same functional on a k-mesh, and lined up by the potential at its inner atoms. They are the bulk material's, and lack a thin layer's confinement, though a monolayer's are those of the lone sheet. A crystal's have r²SCAN's shift from spin–orbit coupling, which nothing else has, and a glass's lie in the tails of its bands. Against 10 measured levels of dangling bonds at Si and SiC under SiO₂, HSE06 was 0.58 eV off on average (28% of the gap). That failed our check, as it did no better between like cases than predicting no change. On Si its +1/0 levels were on average 0.31 eV too low (28%), and its 0/−1 levels 0.13 eV too high (12%). On SiC those of a C adatom over a second-layer C, which may not be the measured centre, were 2.01 eV too high (62%). Against 46 measured levels of main-group defects in bulk crystals, placed in the middle of such stacks' channels, HSE06 gave a value for 43, and was 0.13 eV off on average (7% of the gap). That missed our marks, but beat predicting no change between like cases. Against 24 measured levels of transition metals placed likewise, HSE06 was 0.18 eV off on average (13% of the gap). That passed our check. Against 9 measured levels in insulators, which are less surely assigned, HSE06 gave a value for 7, and was 0.54 eV off on average (8% of the insulator's calculated gap), mostly too low. That missed our marks, but beat predicting no change between like cases. Against 36 measured valence offsets at insulators, HSE06 was 0.73 eV off on average (36% of their size), mostly too low. That missed our marks, but beat predicting no change between like cases. HSE06's isotropic hyperfine couplings were a median of 22% from 9 measured ones. That missed our marks, but beat predicting no change between like cases."], "members": [{"member": "0%: interstitial H, in charge 0, 0.8 Å into the amorphous SiO₂ from interface 1, amorphous HfO₂ under amorphous SiO₂; in charge −1, 0.5 Å into the amorphous SiO₂ from interface 1, amorphous HfO₂ under amorphous SiO₂ (started beside O222), from the valence edge of amorphous HfO₂", "note": "In HSE06 these two charges are never the lowest together. In HSE06's charge −1 the stack has rebonded well beyond the defect, and an atom over 5 Å away has moved by over 1 Å. Its energy and levels include that rearrangement. In HSE06's charge 0 the H is no atom or hydride, but still a proton on an anion, and each electron beyond charge +1 lies on the stack's own atoms beside it. In a cell of twice the area, charge 0 relaxed to other bonds, which is part of its change there. In HSE06's charge −1 the atoms that have moved or rebonded reach nearly or right across the cell, so that form may need its own periodic images. ", "HSE06": 2.46, "HISS": 2.91, "TASK": 1.75, "r²SCAN": 1.58}, {"member": "50%: interstitial H, in charge 0, 0.1 Å into the amorphous Hf₀.₅Zr₀.₅O₂ from interface 1, amorphous Hf₀.₅Zr₀.₅O₂ under amorphous SiO₂; in charge −1, 0.5 Å into the amorphous SiO₂ from interface 1, amorphous Hf₀.₅Zr₀.₅O₂ under amorphous SiO₂ (started beside O222), from the valence edge of amorphous Hf₀.₅Zr₀.₅O₂", "note": "In HSE06 these two charges are never the lowest together. In charge +1 the atoms ended in different forms in HSE06 and r²SCAN, so part of their difference is one of structure. In HSE06's charge −1 the stack has rebonded well beyond the defect, and an atom over 5 Å away has moved by over 1 Å. Its energy and levels include that rearrangement. In HSE06's charge −1 the atoms that have moved or rebonded reach nearly or right across the cell, so that form may need its own periodic images. ", "HSE06": 1.78, "HISS": 2.35, "TASK": 1.42, "r²SCAN": 1.08}, {"member": "100%: interstitial H, in charge 0, 0.8 Å into the amorphous SiO₂ from interface 1, amorphous ZrO₂ under amorphous SiO₂; in charge −1, 0.4 Å into the amorphous SiO₂ from interface 1, amorphous ZrO₂ under amorphous SiO₂ (started beside O222), from the valence edge of amorphous ZrO₂", "note": "In HSE06 these two charges are never the lowest together. In HSE06's charge −1 the stack has rebonded well beyond the defect, and an atom over 5 Å away has moved by over 1 Å. Its energy and levels include that rearrangement. In HSE06's charge 0 the H is no atom or hydride, but still a proton on an anion, and each electron beyond charge +1 lies on the stack's own atoms beside it. In a cell of twice the area, charge 0 relaxed to other bonds, which is part of its change there. In HSE06's charge −1 the atoms that have moved or rebonded reach nearly or right across the cell, so that form may need its own periodic images. ", "HSE06": 2.65, "HISS": 3.11, "TASK": 1.9, "r²SCAN": 1.94}], "agreement": {"margin": 0.05, "HISS against HSE06": {"on_each_member's_sign": {"agree": 3, "disagree": 0}, "on_each_pair's_order": {"agree": 3, "disagree": 0}, "mean_difference": 0.493, "mean_absolute_difference_as_percent_of_the_mean_size": 21.5, "mean_absolute_difference_in_changes_between_members_as_percent_of_their_mean_size": 13.8}, "TASK against HSE06": {"on_each_member's_sign": {"agree": 3, "disagree": 0}, "on_each_pair's_order": {"agree": 3, "disagree": 0}, "mean_difference": -0.607, "mean_absolute_difference_as_percent_of_the_mean_size": 26.4, "mean_absolute_difference_in_changes_between_members_as_percent_of_their_mean_size": 44.8}, "r²SCAN against HSE06": {"on_each_member's_sign": {"agree": 3, "disagree": 0}, "on_each_pair's_order": {"agree": 3, "disagree": 0}, "mean_difference": -0.763, "mean_absolute_difference_as_percent_of_the_mean_size": 33.2, "mean_absolute_difference_in_changes_between_members_as_percent_of_their_mean_size": 20.7}}}]}